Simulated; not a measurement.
{"formula": "Ag3RhF6", "space_group": "Fmmm", "property": "electric field gradients and quadrupole couplings", "method": {"name": "r²SCAN", "program": "dft", "known_error": "In our tests on 74 crystals, 83 quadrupole couplings of various elements lay typically 10% from the measured ones, and within 25% four times in five, though small ones can be far off."}, "notes": ["The gradients are for atoms at rest. Vzz is the tensor's principal value of largest size. A site's number counts its element's sites in the structure's order.", "The remaining notes are on the crystal's structure and ground state.", "r²SCAN puts Cu's and Ag's filled d levels too high, so such a compound's gap is typically 1 to 2 eV too narrow, and can close."], "structure": {"cell": {"a": 7.036, "b": 8.325, "c": 10.3}, "sites": [["Ag", "4a", 0, 0, 0], ["Ag", "8f", 0.25, 0.25, 0.25], ["Rh", "4b", 0, 0, 0.5], ["F", "8h", 0, 0.2638, 0], ["F", "16n", 0.2004, 0, 0.3657]], "relaxed_in": "r²SCAN", "starting_structure": "a calculated one from the Alexandria database"}, "values": {"sites": {"Ag1": {"Vzz_1e21_V_per_m2": 9.8, "asymmetry": 0.56, "Vzz_axis": "along c"}, "Ag2": {"Vzz_1e21_V_per_m2": 12.3, "asymmetry": 0.47, "Vzz_axis": "along a"}, "Rh": {"Vzz_1e21_V_per_m2": -1.85, "asymmetry": 0.47}, "F1": {"Vzz_1e21_V_per_m2": 16.3, "asymmetry": 0.18}, "F2": {"Vzz_1e21_V_per_m2": 10.9, "asymmetry": 0.39}}}, "ground_state": {"method": "r²SCAN", "program": "dft", "energy_above_hull_meV_per_atom": 60, "magnetic_order": "none"}, "notes_on_the_results": {"notes": ["By Löwdin's projections, Ag1's d orbitals hold 9.91 electrons, and dxy + dx²−y² − (dxz + dyz)/2 − dz² is −0.01, with z along the axis of Vzz; Ag2's d orbitals hold 9.94 electrons, and dxy + dx²−y² − (dxz + dyz)/2 − dz² is +0.02, with z along the axis of Vzz. These counts move charge from anions to cations, so they compare only between sites with like neighbours, and to about 0.03 electron. A positive imbalance makes Vzz more positive, but uneven p orbitals, which aren't counted, often outweigh it.", "The remaining notes are on the crystal's structure and ground state.", "The crystal lies 60 meV per atom above another structure of this formula, one built by analogy with a form of Rb₃RhF₆, in space group P2_1/c."]}, "run_times": {"this_property": ["r²SCAN single point with electric field gradients (10 atoms, 288 k-points): 11 s on 4 vCPUs (AMD EPYC).", "r²SCAN single point (10 atoms, 288 k-points): 11 s on 4 vCPUs (AMD EPYC).", "Together these used 88 vCPU-seconds."]}}